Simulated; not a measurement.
{"formula": "KNpB12", "space_group": "Fm-3m", "property": "Bader charges", "method": {"name": "r²SCAN, with Bader's analysis of the density", "program": "our DFT code", "known_error": "In our tests on over 100 crystals, our DFT code's and VASP's mean charges of an element differed by 0.01 e in the median, and by about 0.3 e at most, in perchlorates, where our DFT code's match a calculation with all the electrons."}, "notes": ["A Bader charge is not an oxidation state: in a salt it's usually smaller, and in an alloy it also counts how the atoms share the space.", "Our own script averages the atoms' charges, and gives any maximum of the density on a bond between two like atoms of a non-metal or metalloid to those atoms.", "Electrons between the atoms, as in an electride, count as an atom's unless the density has a maximum there.", "The values leave out spin–orbit coupling.", "The remaining notes are on the crystal's structure and ground state.", "A partly filled 5f shell has several states in r²SCAN, and a calculation can end in one that is up to 0.1 eV per atom above the lowest, with another gap and another ranking of the magnetic orders. In our tests, r²SCAN's volumes for metals with moments on uranium, plutonium or americium ran from 6% too small to 15% too large.", "The ground state's moments on neptunium are the spins alone, without the orbital moments that spin–orbit coupling brings. The real moments on neptunium, and their order, may be quite different, and in many such metals they vanish.", "DFT can miss strong correlation in the 5f bands of neptunium, so the real states at the Fermi level may be quite different.", "r²SCAN can give a metal moments that are too large, or that the real one lacks, and can choose the wrong order."], "caution": "The crystal's structure or ground state is in some doubt; see the notes after the results.", "structure": {"cell": {"a": 8.322}, "sites": [["K", "4a", 0, 0, 0], ["Np", "4b", 0.5, 0.5, 0.5], ["B", "48g", 0.1011, 0.25, 0.25]], "relaxed_in": "r²SCAN", "starting_structure": "a calculated one from the Alexandria database"}, "values": {"mean_charges_e": {"K": 0.78, "Np": 1.97, "B": -0.23}, "mean_basin_volumes_Å3": {"K": 15.6, "Np": 20.2, "B": 9.0}}, "ground_state": {"method": "r²SCAN", "program": "our DFT code", "energy_above_hull_meV_per_atom": 0, "magnetic_order": "antiferromagnetic", "kind_of_order_is_decided_in_this_method": false}, "notes_on_the_results": {"notes": ["The remaining notes are on the crystal's structure and ground state.", "Its orders lie further apart than couplings of spins could put them, mostly by their fillings of the 5f orbitals, so the order is in doubt."]}, "run_times": {"this_property": ["Our DFT code, r²SCAN single point with Bader charges (28 atoms, 338 k-points, spin-polarised): 47 s on 16 vCPUs (AMD EPYC)."]}}